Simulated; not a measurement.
{"formula": "SrRhPdGe2", "space_group": "I-4m2", "property": "electric field gradients and quadrupole couplings", "method": {"name": "r²SCAN", "program": "our DFT code", "known_error": "In our tests on 74 crystals, 83 quadrupole couplings of various elements lay typically 10% from the measured ones, and within 25% four times in five, though small ones can be far off."}, "notes": ["The gradients are for atoms at rest. Vzz is the tensor's principal value of largest size. A coupling is the size of eQVzz/h, for the isotope's tabulated quadrupole moment Q (Stone, IAEA, INDC(NDS)-0833, 2021).", "The gradient at Pd is what is left of large parts that cancel. In our repeats of gradients over 0.3 × 10²¹ V/m² that passed our other checks, our DFT code's and VASP's sizes differed by over a quarter at 3 of 36 sites of Pd and 12 of 55 of Pt."], "caution": "Some of these results are doubtful; see the notes after them.", "structure": {"cell": {"a": 4.284, "c": 10.584}, "sites": [["Sr", "2a", 0, 0, 0], ["Rh", "2c", 0, 0.5, 0.25], ["Pd", "2d", 0, 0.5, 0.75], ["Ge", "4e", 0, 0, 0.3697]], "relaxed_in": "r²SCAN", "starting_structure": "a calculated one from the Open Quantum Materials Database"}, "values": {"sites": {"Sr": {"Vzz_1e21_V_per_m2": -2.91, "asymmetry": 0.0, "isotope": "87Sr", "quadrupole_coupling_size_MHz": 21.4, "highest_NQR_line_MHz": 3.57}, "Rh": {"Vzz_1e21_V_per_m2": -3.87, "asymmetry": 0.0}, "Pd": {"Vzz_1e21_V_per_m2": 3.19, "asymmetry": 0.0, "isotope": "105Pd", "quadrupole_coupling_size_MHz": 50.8, "highest_NQR_line_MHz": 15.2}, "Ge": {"Vzz_1e21_V_per_m2": 5.98, "asymmetry": 0.79, "Vzz_axis": "along c (towards a neighbouring Ge)", "isotope": "73Ge", "quadrupole_coupling_size_MHz": 28.4, "highest_NQR_line_MHz": 4.47}}}, "ground_state": {"method": "r²SCAN", "program": "our DFT code", "energy_above_hull_meV_per_atom": 43, "magnetic_order": "none"}, "notes_on_the_results": {"notes": ["By Löwdin's projections, Ge's p orbital along the axis of Vzz holds 0.87 electrons, and the two across it 1.00 each on average. These counts move charge from anions to cations, so they compare only between sites with like neighbours, and to about 0.03 electron. In our tests an imbalance of under 0.2 electron followed the gradient poorly.", "At Sr, Rh and Pd, a coarser mesh of k-points may change the gradient by up to a quarter, or by 0.04 × 10²¹ V/m² where it is small."]}, "run_times": {"this_property": ["Our DFT code, r²SCAN single point with electric field gradients, 2 runs (5 atoms): 48 s (1,944 k-points) and 95 s (4,000 k-points) on 4 vCPUs (Intel Xeon).", "Our DFT code, r²SCAN single point (5 atoms, 864 k-points): 25 s on 4 vCPUs (Intel Xeon).", "Together these used 11 vCPU-minutes."]}}